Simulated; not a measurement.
{"series": "Ions by the loss of Cl from InClₙ(NMe3), in the gas", "what_changes": "the number of Cl ligands, n", "about": "These values are gathered from the members' own records, and the series may have further members that aren't given here. A pair of members is compared in the methods that have both. The methods disagree on it if two put it in opposite orders, each by more than any stated margin, and it's otherwise too close to tell if one is within that margin. Signs are counted likewise. A percentage is null where the mean size is within the margin. Agreement between methods doesn't show that they're right.", "quantities": [{"quantity": "the threshold at 0 K of dissociative attachment, with the electron on what is lost, in eV", "methods_and_checks": ["A threshold is the least energy that an electron has to bring for the parts at rest, with no barrier or resonance calculated, and a negative one means that the step gives out energy. Single points in PySCF, in a triple-zeta basis with diffuse functions (quadruple zeta for CCSD(T)), on ωB97X-D3(BJ) structures, with a shared spin–orbit shift and, unless the value is vertical, zero-point energy. A member may never have been made. Each ion has the lowest form that any start reached. Other isomers weren't searched for, and may lie lower. Thresholds of attachment aren't checked against measurements."], "members": [{"member": "e⁻ + InCl(NMe3) → In(NMe3) + Cl⁻", "ωB97M-V": 1.05, "PBE0-D3(BJ)": 1.02, "r²SCAN-D4": 1.04, "B2GP-PLYP-D3(BJ)": 1.08, "CCSD(T)": 1.06}, {"member": "e⁻ + InCl2(NMe3) → InCl(NMe3) + Cl⁻", "ωB97M-V": -1.15, "PBE0-D3(BJ)": -1.09, "r²SCAN-D4": -1.0, "B2GP-PLYP-D3(BJ)": -1.2, "CCSD(T)": -1.16}, {"member": "e⁻ + InCl3(NMe3) → InCl2(NMe3) + Cl⁻", "ωB97M-V": 0.53, "PBE0-D3(BJ)": 0.49, "r²SCAN-D4": 0.43, "B2GP-PLYP-D3(BJ)": 0.55}], "agreement": {"margin": 0.05, "all methods": {"on_each_member's_sign": {"agree": 3, "disagree": 0}, "on_each_pair's_order": {"agree": 3, "disagree": 0}}, "PBE0-D3(BJ) against ωB97M-V": {"on_each_member's_sign": {"agree": 3, "disagree": 0}, "on_each_pair's_order": {"agree": 3, "disagree": 0}, "mean_difference": -0.00333, "mean_absolute_difference_as_percent_of_the_mean_size": 4.8, "mean_absolute_difference_in_changes_between_members_as_percent_of_their_mean_size": 4.5}, "r²SCAN-D4 against ωB97M-V": {"on_each_member's_sign": {"agree": 3, "disagree": 0}, "on_each_pair's_order": {"agree": 3, "disagree": 0}, "mean_difference": 0.0133, "mean_absolute_difference_as_percent_of_the_mean_size": 9.5, "mean_absolute_difference_in_changes_between_members_as_percent_of_their_mean_size": 11.4}, "B2GP-PLYP-D3(BJ) against ωB97M-V": {"on_each_member's_sign": {"agree": 3, "disagree": 0}, "on_each_pair's_order": {"agree": 3, "disagree": 0}, "mean_difference": 0.0, "mean_absolute_difference_as_percent_of_the_mean_size": 3.7, "mean_absolute_difference_in_changes_between_members_as_percent_of_their_mean_size": 3.6}, "CCSD(T) against ωB97M-V": {"on_each_member's_sign": {"agree": 2, "disagree": 0}, "on_each_pair's_order": {"agree": 1, "disagree": 0}, "mean_difference": 0.0, "mean_absolute_difference_as_percent_of_the_mean_size": 0.9, "mean_absolute_difference_in_changes_between_members_as_percent_of_their_mean_size": 0.9}}}, {"quantity": "the threshold at 0 K of dissociative ionisation, in eV", "methods_and_checks": ["A threshold is the least energy that an electron has to bring for the parts at rest, with no barrier or resonance calculated, and a negative one means that the step gives out energy. Single points in PySCF, in a triple-zeta basis with diffuse functions (quadruple zeta for CCSD(T)), on ωB97X-D3(BJ) structures, with a shared spin–orbit shift and, unless the value is vertical, zero-point energy. A member may never have been made. Each ion has the lowest form that any start reached. Other isomers weren't searched for, and may lie lower. The check that follows covers only the members that are marked as within it. On 16 measured thresholds of dissociative ionisation (of halomethanes, three hydrides and three carbonyls), ωB97M-V is off by a mean of 0.25 eV (2.1%), which passes the limit of 3% that was set beforehand, as do its trends."], "members": [{"member": "e⁻ + InCl(NMe3) → In(NMe3)⁺ + Cl + 2 e⁻", "ωB97M-V": 9.37, "PBE0-D3(BJ)": 9.31, "r²SCAN-D4": 9.46, "B2GP-PLYP-D3(BJ)": 9.24, "CCSD(T)": 9.3}, {"member": "e⁻ + InCl2(NMe3) → InCl(NMe3)⁺ (as loosely held pieces) + Cl + 2 e⁻", "note": "InCl(NMe3)⁺ has 1 stretched or broken In–N bond (5.69 Å). Without the long bond, its pieces are InCl (Hirshfeld charge +0.12) and C3H9N (Hirshfeld charge +0.88). So this value isn't comparable with an intact ion's.", "ωB97M-V": 10.02, "PBE0-D3(BJ)": 9.87, "r²SCAN-D4": 9.97, "B2GP-PLYP-D3(BJ)": 9.91, "CCSD(T)": 10.05}, {"member": "e⁻ + InCl3(NMe3) → InCl2(NMe3)⁺ + Cl + 2 e⁻", "ωB97M-V": 10.81, "PBE0-D3(BJ)": 10.72, "r²SCAN-D4": 10.8, "B2GP-PLYP-D3(BJ)": 10.74}], "agreement": {"margin": 0.05, "all methods": {"on_each_member's_sign": {"agree": 3, "disagree": 0}, "on_each_pair's_order": {"agree": 3, "disagree": 0}}, "PBE0-D3(BJ) against ωB97M-V": {"on_each_member's_sign": {"agree": 3, "disagree": 0}, "on_each_pair's_order": {"agree": 3, "disagree": 0}, "mean_difference": -0.1, "mean_absolute_difference_as_percent_of_the_mean_size": 1.0, "mean_absolute_difference_in_changes_between_members_as_percent_of_their_mean_size": 6.3}, "r²SCAN-D4 against ωB97M-V": {"on_each_member's_sign": {"agree": 3, "disagree": 0}, "on_each_pair's_order": {"agree": 3, "disagree": 0}, "mean_difference": 0.01, "mean_absolute_difference_as_percent_of_the_mean_size": 0.5, "mean_absolute_difference_in_changes_between_members_as_percent_of_their_mean_size": 9.7}, "B2GP-PLYP-D3(BJ) against ωB97M-V": {"on_each_member's_sign": {"agree": 3, "disagree": 0}, "on_each_pair's_order": {"agree": 3, "disagree": 0}, "mean_difference": -0.103, "mean_absolute_difference_as_percent_of_the_mean_size": 1.0, "mean_absolute_difference_in_changes_between_members_as_percent_of_their_mean_size": 4.2}, "CCSD(T) against ωB97M-V": {"on_each_member's_sign": {"agree": 2, "disagree": 0}, "on_each_pair's_order": {"agree": 1, "disagree": 0}, "mean_difference": -0.02, "mean_absolute_difference_as_percent_of_the_mean_size": 0.5, "mean_absolute_difference_in_changes_between_members_as_percent_of_their_mean_size": 15.4}}}, {"quantity": "the threshold at 0 K of dissociative attachment, with the electron on what remains, in eV", "methods_and_checks": ["A threshold is the least energy that an electron has to bring for the parts at rest, with no barrier or resonance calculated, and a negative one means that the step gives out energy. Single points in PySCF, in a triple-zeta basis with diffuse functions (quadruple zeta for CCSD(T)), on ωB97X-D3(BJ) structures, with a shared spin–orbit shift and, unless the value is vertical, zero-point energy. A member may never have been made. Each ion has the lowest form that any start reached. Other isomers weren't searched for, and may lie lower. Thresholds of attachment aren't checked against measurements."], "members": [{"member": "e⁻ + InCl(NMe3) → In(NMe3)⁻ (as loosely held pieces) + Cl", "note": "In(NMe3)⁻ has 1 stretched or broken In–N bond (4.40 Å). Without the long bond, its pieces are In (Hirshfeld charge -0.89) and C3H9N (Hirshfeld charge -0.11). So this value isn't comparable with an intact ion's. In r²SCAN-D4 and B2GP-PLYP-D3(BJ) the first search's form of In(NMe3)⁻ is lower than the one given, by up to 0.06 eV.", "ωB97M-V": 4.62, "PBE0-D3(BJ)": 4.41, "r²SCAN-D4": 4.44, "B2GP-PLYP-D3(BJ)": 4.67, "CCSD(T)": 4.55}, {"member": "e⁻ + InCl2(NMe3) → InCl(NMe3)⁻ + Cl", "ωB97M-V": 2.32, "PBE0-D3(BJ)": 2.21, "r²SCAN-D4": 2.31, "B2GP-PLYP-D3(BJ)": 2.21, "CCSD(T)": 2.25}, {"member": "e⁻ + InCl3(NMe3) → InCl2(NMe3)⁻ + Cl", "ωB97M-V": 1.5, "PBE0-D3(BJ)": 1.46, "r²SCAN-D4": 1.49, "B2GP-PLYP-D3(BJ)": 1.43}], "agreement": {"margin": 0.05, "all methods": {"on_each_member's_sign": {"agree": 3, "disagree": 0}, "on_each_pair's_order": {"agree": 3, "disagree": 0}}, "PBE0-D3(BJ) against ωB97M-V": {"on_each_member's_sign": {"agree": 3, "disagree": 0}, "on_each_pair's_order": {"agree": 3, "disagree": 0}, "mean_difference": -0.12, "mean_absolute_difference_as_percent_of_the_mean_size": 4.3, "mean_absolute_difference_in_changes_between_members_as_percent_of_their_mean_size": 5.4}, "r²SCAN-D4 against ωB97M-V": {"on_each_member's_sign": {"agree": 3, "disagree": 0}, "on_each_pair's_order": {"agree": 3, "disagree": 0}, "mean_difference": -0.0667, "mean_absolute_difference_as_percent_of_the_mean_size": 2.4, "mean_absolute_difference_in_changes_between_members_as_percent_of_their_mean_size": 5.4}, "B2GP-PLYP-D3(BJ) against ωB97M-V": {"on_each_member's_sign": {"agree": 3, "disagree": 0}, "on_each_pair's_order": {"agree": 3, "disagree": 0}, "mean_difference": -0.0433, "mean_absolute_difference_as_percent_of_the_mean_size": 2.7, "mean_absolute_difference_in_changes_between_members_as_percent_of_their_mean_size": 5.1}, "CCSD(T) against ωB97M-V": {"on_each_member's_sign": {"agree": 2, "disagree": 0}, "on_each_pair's_order": {"agree": 1, "disagree": 0}, "mean_difference": -0.07, "mean_absolute_difference_as_percent_of_the_mean_size": 2.0, "mean_absolute_difference_in_changes_between_members_as_percent_of_their_mean_size": 0.0}}}]}